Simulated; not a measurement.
{"formula": "PbMn3(CO3)4", "space_group": "R32", "property": "refractive index and optical absorption", "method": {"name": "r²SCAN+U by independent particles, moved to HSE06's gap, without excitons, local fields, phonons or spin–orbit coupling", "program": "dft", "known_error": "We have no test on magnets, and in our tests on 54 other crystals with direct gaps over 1.2 eV, it missed the refractive index measured below the gap by 3% on average."}, "notes": ["In a magnet one shift for all transitions is crude, and those within an ion's own shell, which colour many such crystals, are missing. If p, d or f levels of Pb form a band edge, spin–orbit coupling mixes them, which can brighten a weak or forbidden transition, though not one that parity forbids.", "Spin–orbit coupling, which is left out, narrows the band gap by an estimated 0.69 eV, and may move the onsets by as much.", "The onsets share the error of HSE06's gap. In our tests on 44 magnetic insulators of 3d metals, HSE06 missed the measured gap, mostly an edge of absorption, by 0.7 eV on average, and was usually too wide.", "The remaining notes are on the crystal's structure and ground state.", "In our tests on oxides of divalent Mn or Ni, the gap in r²SCAN with a U was mostly too narrow, by up to 1.8 eV.", "With spin–orbit coupling a gap in r²SCAN+U is usually too narrow, so it needn't be nearer the real one than the gap without.", "r²SCAN+U can choose the wrong magnetic order, or give one to a crystal that really has none."], "caution": "Some of these results are doubtful; see the notes after them.", "structure": {"cell": {"a": 9.841, "c": 8.22}, "sites": [["Pb", "3a", 0, 0, 0], ["Mn", "9d", 0.5401, 0, 0], ["C", "3b", 0, 0, 0.5], ["C", "9e", 0.4579, 0, 0.5], ["O", "9e", 0.5891, 0, 0.5], ["O", "9e", 0.869, 0, 0.5], ["O", "18f", 0.0042, 0.2079, 0.1853]], "relaxed_in": "r²SCAN+U (U = 1.7 eV on Mn)", "starting_structure": "a calculated one from the Alexandria database"}, "values": {"refractive_index_at_long_wavelengths": 1.79, "electronic_permittivity": 3.22, "refractive_index_at_589_nm": 1.82, "refractive_index_at_589_nm_by_polarisation": {"across c": 1.89, "along c": 1.68}, "birefringence_at_long_wavelengths": 0.194, "birefringence_at_589_nm": 0.208, "abbe_number": 40, "onset_of_direct_absorption_at_1_per_μm_eV": 5.26, "onset_above_band_gap_eV": 0.24, "onset_of_direct_absorption_at_10_per_μm_eV": 5.7, "direct_absorption_at_589_nm_per_μm": 0, "efficiency_of_an_ideal_solar_cell_0.5_μm_thick_by_direct_absorption_percent": 0.0}, "ground_state": {"method": "r²SCAN+U", "program": "dft", "energy_above_hull_meV_per_atom": 16, "magnetic_order": "antiferromagnetic"}, "notes_on_the_results": {"notes": ["Every transition is moved up by 1.04 eV, which makes the least direct gap 5.06 eV, as in HSE06. The band gap in HSE06 is 5.02 eV, and without phonons nothing is absorbed between the two.", "The transition across r²SCAN+U's least direct gap is weak: its Kane energy 2|p|²/m is 0.03 eV, as a mean over polarisations (0.04 across c and 0.00 along c). The first transition at that point whose mean Kane energy is 1 eV or more lies 2.33 eV higher.", "The polarisations' onsets lie close together: their spread, from where one reaches 1 per μm to where all do, is 0.05 eV.", "Up to 12 eV, the mean ε₂, smoothed by 0.1 eV, has a peak of 4.2 at 8.6 eV.", "The order of its spins splits polarisations that the given structure makes alike, so the spread of the onsets is unsure, and the birefringence may owe something to that order.", "The remaining notes are on the crystal's structure and ground state.", "The ground state's band edges weren't searched for again with spin–orbit coupling, so its gap with that may be too wide."]}, "run_times": {"this_property": ["HSE06 single point with band energies (40 atoms, 12 k-points, bands at 10 k-points, spin-polarised): 7.8 min on 16 vCPUs (AMD EPYC).", "r²SCAN+U single point with independent-particle optics (40 atoms, 88 k-points, 283 bands, k·p interpolation between the k-points, spin-polarised): 2.3 min on 16 vCPUs (AMD EPYC).", "r²SCAN+U single point with independent-particle optics (40 atoms, 88 k-points, 1 k-point for the optics, 94 empty bands, spin-polarised): 1.8 min on 16 vCPUs (Intel Xeon).", "Together these used 3.2 vCPU-hours."]}}